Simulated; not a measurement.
{"formula": "LiAsF6·3H2O", "space_group": "P6_3mc", "property": "piezoelectric response", "method": {"name": "r²SCAN+rVV10, from the Berry phases and stresses of strained cells, the Born charges and the vibrations at Γ, at 0 K, with the response to a field in r²SCAN", "program": "dft", "known_error": "In our tests of r²SCAN on three crystals like wurtzite, d₃₃ was 2 to 20% from the measured one, and a soft crystal's coefficients, or those whose electrons' and atoms' parts largely cancel, can be much further off."}, "notes": ["The H nuclei's zero-point motion is left out, and can change the response greatly where a hydrogen bond is short or a group of atoms turns easily.", "The coefficients are the independent ones of one domain, in Voigt's notation, with x along a and y in the plane of a and b. e is for a held strain, and d for a free crystal. Both change sign in the inverted crystal.", "The remaining notes are on the crystal's structure and ground state.", "The gap in r²SCAN+rVV10 is typically 20 to 30% too narrow, by our tests."], "caution": "Some of these results are doubtful; see the notes after them.", "values": {"largest_longitudinal_e_C_per_m2": null, "largest_longitudinal_d_pC_per_N": null, "largest_shear_d_pC_per_N": null, "size_of_hydrostatic_d_pC_per_N": null, "largest_longitudinal_g_mV_m_per_N": null, "largest_thickness_coupling_k2_percent": null, "largest_shear_thickness_coupling_k2_percent": null, "largest_clamped_film_e31f_C_per_m2": null, "largest_harvesting_figure_GPa": null, "e_C_per_m2": null, "d_pC_per_N": null}, "structure": {"cell": {"a": 8.269, "c": 5.285}, "sites": [["Li", "2a", 0, 0, -0.0043], ["H", "12d", 0.0597, 0.3049, 0.2399], ["As", "2b", "1/3", "2/3", 0.8844], ["O", "6c", 0.1115, 0.8885, 0.2461], ["F", "6c", 0.2338, 0.7662, 0.6971], ["F", "6c", 0.4328, 0.5672, 0.076]], "relaxed_in": "r²SCAN+rVV10", "starting_structure": "a calculated one from the Materials Project"}, "ground_state": {"method": "r²SCAN+rVV10", "program": "dft", "energy_above_hull_meV_per_atom": 0, "magnetic_order": "none"}, "notes_on_the_results": {"notes": ["The numbers that follow are only as calculated, and are too unsure to count as results. A small error in the forces would change the coefficients e by more than a quarter, mostly through the vibration at 82 cm⁻¹. That vibration's kinetic energy is 59% O and 15% F.", "Piezoelectric stress coefficients, with x along a and y in the plane of a and b: e₁₅ = 0.06, e₃₁ = −0.11 and e₃₃ = −0.03 C/m². Strain coefficients, for a free crystal, as calculated but too unsure to count: d₁₅ = 5.9, d₃₁ = −1.5 and d₃₃ = 0.2 pC/N.", "Elastic constants, with the atoms free and no field: C₁₁ = 51.5, C₁₂ = 20.1, C₁₃ = 13.0, C₃₃ = 30.6 and C₄₄ = 10.2 GPa.", "The longitudinal e is largest in size along c, at −0.03 C/m². Of that, −0.01 comes from the electrons with the atoms held, and −0.02 from the atoms' shifts.", "A plate's most nearly longitudinal thickness vibration has a coupling k² of up to 0.1%, with the plate's normal along c. Along it, the static permittivity with the cell held is 6.5, and the stiffness against stretching is 31 GPa. A shear thickness vibration's k² is too unsure to count as a result, since a small error in the forces would change it by more than a quarter.", "In a film that its substrate holds in the plane, the transverse coefficient e₃₁,f, which is the charge on its faces for a stretch in the plane, is up to 0.09 C/m² in size, with the film's normal along c. With that normal, e₃₁,f is −0.09 C/m² for any stretch in the plane. Of the −0.09, +0.02 comes from the electrons with the atoms held, and −0.11 from the atoms' shifts, to which the vibration at 82 cm⁻¹ (59% O and 15% F, by kinetic energy) gives −0.19. The harvesting figure e₃₁,f²/ε is up to 0.14 GPa, with the normal along c, where the film's relative permittivity is 6.6.", "The strain coefficients d are too unsure to count one by one, since together they would change by more than a quarter with C₁₁, C₂₂, … C₆₆ each 1 GPa stiffer and the vibrations stiffer by their likely error. Most of that change comes from the vibrations, the lowest of which is at 43 cm⁻¹. So stiffened, the largest longitudinal d would be 1.0 pC/N, a plate's largest voltage coefficient g would be 21.4 mV m/N and the largest shear coefficient would be 3.6 pC/N. The hydrostatic coefficient, which is the polarisation that an equal pressure on all sides gives, is less sensitive, and is 2.8 pC/N in size. The least principal strain coefficient for a field along the polar axis is too unsure to count as a result, since a small error in the forces would change it by more than a quarter.", "Those oversensitive figures came out as follows: the shear k² 0.7%, the largest longitudinal d 1.7 pC/N, a plate's largest g 32.8 mV m/N, the largest shear coefficient 5.9 pC/N and the least principal strain coefficient −0.2 pC/N."]}, "run_times": {"this_property": ["r²SCAN+rVV10 finite-difference Γ-point phonons with their ground state (34 atoms, 45 k-points): 1.9 min on 16 vCPUs (AMD EPYC).", "r²SCAN DFPT permittivity and Born charges with their ground state (34 atoms, 45 k-points, further k-points of its own for the field's response): 27 s on 16 vCPUs (AMD EPYC).", "r²SCAN+rVV10 single point with Berry-phase polarisation, 3 runs (34 atoms, 45 k-points): 17 to 19 s each on 4 vCPUs (AMD EPYC), summing to 54 s.", "r²SCAN+rVV10 single point with Berry-phase polarisation, 2 runs (34 atoms, 45 k-points): 9 to 10 s each on 16 vCPUs (AMD EPYC).", "Together these used 47 vCPU-minutes."]}}